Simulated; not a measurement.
{"property": "hyperfine couplings of a paramagnetic defect, as ESR and ENDOR would see them", "host": "4H-SiC", "formula": "SiC", "defect": "a vacancy of Si next to an interstitial H", "symbol": "v_Si–H_i", "charge": -1, "spin_S": "1", "lies_on": "the hexagonal site of Si", "method": "Every coupling is calculated by DFT, and not measured, in the plane-wave PAW program VASP 6.6.1 (a patched build), with the tensors as in Szász, Hornos, Marsman and Gali (Phys. Rev. B 88, 075202). Each is under its method's name: the screened hybrid HSE06; DD-PBE0, an unscreened hybrid with a share of 1/ε∞ = 0.151 of exact exchange (with ε∞ from r²SCAN in our DFT code); the meta-GGA r²SCAN; or the GGA PBEsol. With less exact exchange a trapped carrier tends to spread further. The cell has 160 sites, on r²SCAN's lattice from our DFT code, with the Γ point alone, a cutoff of 400 eV and the PAW files C, H and Si_GW. The starting structure and the spin came from an earlier search over sites, shapes and spins, in r²SCAN and HSE06 in our DFT code. HSE06 relaxed it at that spin, aiming at forces under 0.05 eV/Å. Each method was then made self-consistent at that one structure and spin, from HSE06's orbitals. To show the one k-point's error, which is probably smaller in the hybrids, PBEsol was also run on a 2×2×2 Monkhorst–Pack mesh. The contact term includes VASP's perturbative term for the core's polarisation at C, which VASP finds with a GGA's potential in every method. It leaves out the frozen core's polarisation at Si. The calculation is scalar-relativistic, with no spin–orbit coupling, and so has no g shift and no orbital term. It has no vibrations either. Nuclear spins, moments and abundances are from EasySpin's table, after Stone (IAEA INDC(NDS)-0658 and 0650).", "lab_check": "For nuclei other than transition-metal guests' own, the method passed its check against 73 measured couplings of 45 centres: HSE06's median error in a coupling's size was 7%, with 65 within 30%. DD-PBE0's was 7%, r²SCAN's 10% and PBEsol's 19%. HSE06's median error in 16 measured quadrupole couplings' sizes was 8%, and 58 of 71 centres had the point group of their source's model. Signs weren't checked, and many of the measured values were read from abstracts or from others' tables. Another 8 measured centres have no finished calculation.", "known_error": "In tests in HSE06 on a few centres, the largest coupling of the atom with the most spin changed by up to 7% in a cell twice as large (5 centres, in SiC, AlN, Si₃N₄ and HfO₂), by up to 3% with a higher cutoff and finer grids (9 centres), and by under 1% when relaxed further (10). In the first two of those tests, weaker couplings changed by up to 11% and 6%. All of those were at the Γ point. For five more centres in smaller cells of InGaZnO₄, In₂O₃ and ZnO, three of them at a mean-value point, the higher cutoff and finer grids changed none by over 4%. In narrower gaps the spin reaches further, and the errors are larger: for Se⁺ in Si, in PBEsol, 512 sites on a mesh changed the nearest Si's coupling by about 20%, and a weaker one by over a factor of two. Each PAW file was tested on a few small radicals or free ions, against all-electron X2C in PySCF in the same functional, with the coupling's operator by our own code. Each isotope below has VASP's error in a for the worst test with s-like spin, and for the worst with pure p or d spin, whose a comes from polarisation alone, where there was such a test. Those errors are percentages of the all-electron HSE06 value, and a positive one lies on the side away from zero. With p or d spin, much of r²SCAN's and PBEsol's difference from HSE06 in a is this error in the core's treatment, so b and the atoms' spins compare the functionals more fairly. The field gradients weren't tested in that way. Quadrupole couplings of B, Zn, Ga, Ge and In may be somewhat off. Searching 61 defects again, with three times the random moves, found a lower state at 7 of their 183 stable charges (4%).", "definitions": "Couplings are for H = S·A·I, with the state's whole spin S, and include the sign of the isotope's magnetic moment. The isotropic part a is the contact term. The axial part b is half of the dipolar principal value of largest size, so an axial tensor has a + 2b along its axis and a − b across it. At g = 2, 28.0 MHz splits a line by 1 mT. Vzz is the electric field gradient's principal value of largest size, and η is |Vxx − Vyy|/|Vzz|. In the methods other than HSE06, b and Vzz are from the principal values whose axes lie nearest to HSE06's. An atom's spin is the net spin, in electrons, of all the space that is nearer to it than to any other atom, so a vacancy's is shared among its neighbours. The parts by angular momentum are those within its PAW sphere, which misses much of a diffuse orbital and can take in some of a neighbour's. Places are in Å from the defect's middle. They and the axes are in the Cartesian frame of the primitive cell below. A small v is a vacancy.", "notes": ["Another state, with Sz = 0, was relaxed too, and in HSE06 lies 0.13 eV above this one. That one has opposed spins, and so is a mixture of spin states, whose own energies usually lie further apart."], "structure_in_HSE06": {"in_words": "One H lies between the sites, with 1 C at 1.10 Å. A 4-fold site of Si is empty, 0.91 Å from the H.", "atoms_as_element_x_y_z_spin": ["H 0.00 0.00 0.46 0.04", "C 0.00 0.00 1.55 0.01", "C 0.00 -1.91 -1.15 0.52", "C -1.66 0.96 -1.15 0.52", "C 1.67 0.97 -1.15 0.52", "Si 0.00 -1.78 2.08 0.00", "Si -1.54 0.89 2.08 0.00", "Si 1.54 0.89 2.08 0.00"]}, "spin_on_all_atoms_by_element": {"HSE06": {"C": 1.89, "H": 0.04, "Si": 0.08}, "DD-PBE0": {"C": 1.86, "H": 0.04, "Si": 0.1}, "r²SCAN": {"C": 1.9, "H": 0.03, "Si": 0.06}, "PBEsol": {"C": 1.81, "H": 0.04, "Si": 0.15}, "PBEsol on the mesh": {"C": 1.8, "H": 0.04, "Si": 0.16}}, "isotopes": {"¹H": {"I": "1/2", "γ/2π_MHz/T": 42.577, "natural_abundance_percent": 99.9885, "tests_on_radicals": {"with s-like spin": {"all_electron_a_in_HSE06_MHz": 1440, "VASP's_error_percent": {"HSE06": 0, "r²SCAN": 1, "PBEsol": 0}}}}, "¹³C": {"I": "1/2", "γ/2π_MHz/T": 10.708, "natural_abundance_percent": 1.07, "tests_on_radicals": {"with s-like spin": {"all_electron_a_in_HSE06_MHz": 288, "VASP's_error_percent": {"HSE06": 1, "r²SCAN": 9, "PBEsol": 5}}, "with pure p spin": {"all_electron_a_in_HSE06_MHz": 83.2, "VASP's_error_percent": {"HSE06": 5, "r²SCAN": 40, "PBEsol": 19}}, "VASP's_error_in_b_in_HSE06_percent": 3}}, "²⁹Si": {"I": "1/2", "γ/2π_MHz/T": -8.465, "natural_abundance_percent": 4.6832, "tests_on_radicals": {"with s-like spin": {"all_electron_a_in_HSE06_MHz": -416, "VASP's_error_percent": {"HSE06": 1, "r²SCAN": -5, "PBEsol": 2}}, "with pure p spin": {"all_electron_a_in_HSE06_MHz": -145, "VASP's_error_percent": {"HSE06": 3, "r²SCAN": -15, "PBEsol": 8}}, "VASP's_error_in_b_in_HSE06_percent": -1}}}, "about_the_shells": "No symmetry was imposed on the runs. The approximate point group has those of the crystal's operations that keep the nearby atoms within 0.07 Å (0.2 Å in a flexible network, if its bonds match), and the main spins and their couplings within 15%, in HSE06 or on a mesh if one was run. Spins and tensors are averaged over it, since the supercell and its k-point often have less symmetry than the defect. Where they split like nuclei by more than that, the group found is too low. A shell is the nuclei of one element that lie about as far from the defect's middle and whose principal values match within about 5% of the largest, by symmetry or by chance. Its values are their mean, and its place, neighbours and axis are those of one of them. Only the defect's own atoms, those with the most spin and the most strongly coupled are given, and none that lies nearly as close to the defect's image in the next cell. The values are for one frozen structure, whose spin can be gathered on fewer atoms than ESR finds. A real centre that hops or tunnels between like distortions shows their average, and one on another of the host's sites may differ.", "approximate_point_group": "C3v", "shells": [{"nucleus": "¹H", "count": 1, "role": "the defect's own", "place_Å": "0.00 0.00 0.46", "from_the_nearest_atom_with_the_most_spin_Å": 2.49, "neighbours": "1 C at 1.10 Å", "spin_on_each_atom": {"HSE06": 0.036, "DD-PBE0": 0.037, "r²SCAN": 0.034, "PBEsol": 0.041, "PBEsol on the mesh": 0.042}, "isotropic_a_MHz": {"HSE06": 0.36, "DD-PBE0": 0.01, "r²SCAN": 0.47, "PBEsol": -0.41, "PBEsol on the mesh": -0.37}, "axial_b_MHz": {"HSE06": 0.52, "DD-PBE0": 0.58, "r²SCAN": 0.7, "PBEsol": 0.66, "PBEsol on the mesh": 0.67}, "principal_values_in_HSE06_MHz": [1.39, -0.15, -0.15], "axis_of_b_in_HSE06": "0.00 0.00 1.00"}, {"nucleus": "¹³C", "count": 3, "role": "the one with the most spin in HSE06", "place_Å": "0.00 -1.91 -1.15", "neighbours": "3 Si at 1.83 Å", "spin_on_each_atom": {"HSE06": 0.52, "DD-PBE0": 0.504, "r²SCAN": 0.516, "PBEsol": 0.465, "PBEsol on the mesh": 0.465}, "spin_in_its_sphere_in_HSE06": {"s": 0.025, "p": 0.267}, "isotropic_a_MHz": {"HSE06": 59.2, "DD-PBE0": 54.0, "r²SCAN": 74.5, "PBEsol": 45.9, "PBEsol on the mesh": 47.9}, "core's_part_of_a_in_HSE06_MHz": -26.6, "axial_b_MHz": {"HSE06": 23.2, "DD-PBE0": 22.6, "r²SCAN": 23.8, "PBEsol": 20.4, "PBEsol on the mesh": 20.3}, "principal_values_in_HSE06_MHz": [106, 36.4, 35.6], "axis_of_b_in_HSE06": "0.00 0.96 0.27"}, {"nucleus": "²⁹Si", "count": 3, "place_Å": "0.00 -1.77 -2.97", "from_the_nearest_atom_with_the_most_spin_Å": 1.83, "neighbours": "4 C at 1.83 to 1.90 Å", "spin_on_each_atom": {"HSE06": 0.001, "DD-PBE0": 0.003, "r²SCAN": 0.0, "PBEsol": 0.007, "PBEsol on the mesh": 0.006}, "spin_in_its_sphere_in_HSE06": {"s": -0.003, "p": -0.006, "d": 0.006}, "isotropic_a_MHz": {"HSE06": 12.6, "DD-PBE0": 11.4, "r²SCAN": 12.2, "PBEsol": 9.49, "PBEsol on the mesh": 9.56}, "axial_b_MHz": {"HSE06": 0.1, "DD-PBE0": 0.07, "r²SCAN": 0.08, "PBEsol": 0.04, "PBEsol on the mesh": 0.02}, "principal_values_in_HSE06_MHz": [12.8, 12.6, 12.4]}, {"nucleus": "²⁹Si", "count": 6, "place_Å": "3.07 0.00 -0.46", "from_the_nearest_atom_with_the_most_spin_Å": 1.83, "neighbours": "4 C at 1.83 to 1.91 Å", "spin_on_each_atom": {"HSE06": 0.009, "DD-PBE0": 0.01, "r²SCAN": 0.006, "PBEsol": 0.013, "PBEsol on the mesh": 0.014}, "spin_in_its_sphere_in_HSE06": {"s": -0.003, "p": -0.004, "d": 0.009}, "isotropic_a_MHz": {"HSE06": 11.6, "DD-PBE0": 10.4, "r²SCAN": 11.0, "PBEsol": 8.18, "PBEsol on the mesh": 7.04}, "axial_b_MHz": {"HSE06": -0.46, "DD-PBE0": -0.47, "r²SCAN": -0.43, "PBEsol": -0.43, "PBEsol on the mesh": -0.42}, "principal_values_in_HSE06_MHz": [12.4, 11.7, 10.7], "axis_of_b_in_HSE06": "-0.53 0.72 -0.45"}, {"nucleus": "¹³C", "count": 6, "place_Å": "-4.63 0.89 -1.08", "from_the_nearest_atom_with_the_most_spin_Å": 2.97, "neighbours": "4 Si at 1.88 to 1.90 Å", "spin_on_each_atom": {"HSE06": 0.036, "DD-PBE0": 0.037, "r²SCAN": 0.037, "PBEsol": 0.041, "PBEsol on the mesh": 0.037}, "spin_in_its_sphere_in_HSE06": {"s": 0.002, "p": 0.021}, "isotropic_a_MHz": {"PBEsol": 5.73, "PBEsol on the mesh": 7.77}, "core's_part_of_a_in_HSE06_MHz": -2.1, "axial_b_MHz": {"HSE06": 2.06, "DD-PBE0": 2.11, "r²SCAN": 2.17, "PBEsol": 2.21, "PBEsol on the mesh": 1.94}, "principal_values_in_HSE06_MHz": [10.4, 4.25, 4.12], "axis_of_b_in_HSE06": "0.97 -0.20 0.14"}, {"nucleus": "¹³C", "count": 3, "place_Å": "0.00 -3.56 -3.62", "from_the_nearest_atom_with_the_most_spin_Å": 2.97, "neighbours": "4 Si at 1.88 to 1.90 Å", "spin_on_each_atom": {"HSE06": 0.022, "DD-PBE0": 0.023, "r²SCAN": 0.024, "PBEsol": 0.026, "PBEsol on the mesh": 0.028}, "spin_in_its_sphere_in_HSE06": {"s": 0.002, "p": 0.013}, "isotropic_a_MHz": {"HSE06": 4.6, "DD-PBE0": 4.51, "r²SCAN": 5.4, "PBEsol": 4.33, "PBEsol on the mesh": 4.68}, "core's_part_of_a_in_HSE06_MHz": -1.21, "axial_b_MHz": {"HSE06": 1.29, "DD-PBE0": 1.34, "r²SCAN": 1.38, "PBEsol": 1.43, "PBEsol on the mesh": 1.51}, "principal_values_in_HSE06_MHz": [7.18, 3.37, 3.26], "axis_of_b_in_HSE06": "0.00 0.81 0.58"}, {"nucleus": "¹³C", "count": 1, "place_Å": "0.00 0.00 1.55", "from_the_nearest_atom_with_the_most_spin_Å": 3.31, "neighbours": "1 H at 1.10 Å and 3 Si at 1.86 Å", "spin_on_each_atom": {"HSE06": 0.006, "DD-PBE0": 0.007, "r²SCAN": 0.007, "PBEsol": 0.01, "PBEsol on the mesh": 0.011}, "spin_in_its_sphere_in_HSE06": {"s": -0.001, "p": 0.003}, "isotropic_a_MHz": {"HSE06": -5.84, "DD-PBE0": -4.96, "r²SCAN": -4.73, "PBEsol": -3.11, "PBEsol on the mesh": -2.89}, "core's_part_of_a_in_HSE06_MHz": -0.5, "axial_b_MHz": {"HSE06": -0.1, "DD-PBE0": -0.09, "r²SCAN": -0.05, "PBEsol": -0.13, "PBEsol on the mesh": -0.13}, "principal_values_in_HSE06_MHz": [-6.05, -5.74, -5.74], "axis_of_b_in_HSE06": "0.00 0.00 1.00"}, {"nucleus": "²⁹Si", "count": 3, "place_Å": "-3.08 1.78 -5.50", "from_the_nearest_atom_with_the_most_spin_Å": 4.65, "neighbours": "4 C at 1.88 to 1.89 Å", "spin_on_each_atom": {"HSE06": 0.003, "DD-PBE0": 0.003, "r²SCAN": 0.003, "PBEsol": 0.004, "PBEsol on the mesh": 0.004}, "spin_in_its_sphere_in_HSE06": {"p": 0.001}, "isotropic_a_MHz": {"HSE06": -1.35, "DD-PBE0": -1.44, "r²SCAN": -1.62, "PBEsol": -1.58, "PBEsol on the mesh": -1.52}, "axial_b_MHz": {"HSE06": -0.3, "DD-PBE0": -0.31, "r²SCAN": -0.32, "PBEsol": -0.31, "PBEsol on the mesh": -0.34}, "principal_values_in_HSE06_MHz": [-1.94, -1.08, -1.02], "axis_of_b_in_HSE06": "-0.08 0.04 1.00"}], "zero_field_splitting": {"about": "It's for H = D(Sz² − S(S+1)/3) + E(Sx² − Sy²), and has only the electrons' magnetic dipole interaction, in one spin-polarised determinant. That leaves out spin–orbit coupling, which matters beside heavier atoms, or where two spins share one atom or a diatomic. It isn't corrected for spin contamination, which can change it by tens of per cent. A D or an E under about 150 MHz can be wholly the supercell's, and where E is near D/3, D's sign means little. Unless symmetry makes it zero, a small E beside a large D is rough, and is given only as a bound. It missed its check against 8 measured centres in diamond, SiC and h-BN: HSE06's median error in D's size was 42%, with 6 too large, and PBEsol's was 23%.", "D_MHz": {"HSE06": 1954, "DD-PBE0": 1868, "r²SCAN": 2055, "PBEsol": 1783}, "size_of_E_MHz": {"HSE06": 0, "DD-PBE0": 0, "r²SCAN": 0, "PBEsol": 0}, "axis_in_HSE06": "0.00 0.00 1.00"}, "agreement_between_methods": {"about": "Each is against HSE06. The overlap is 1 − Σ|s − s′|/Σ(|s| + |s′|) over all atoms, and is 1 where their spins are the same. The counts and the mean are over the shells above that have a principal value of 5 MHz or more in HSE06, and the mean is of the changes' sizes, in the principal value whose axis lies nearest to that of HSE06's largest.", "DD-PBE0": {"overlap_of_the_atoms'_spins": 0.98, "shells_with_the_same_sign_of_a": "6 of 6", "same_strongest_shell": true, "mean_change_in_the_largest_principal_value_percent": 7}, "r²SCAN": {"overlap_of_the_atoms'_spins": 0.98, "shells_with_the_same_sign_of_a": "6 of 6", "same_strongest_shell": true, "mean_change_in_the_largest_principal_value_percent": 12}, "PBEsol": {"overlap_of_the_atoms'_spins": 0.92, "shells_with_the_same_sign_of_a": "6 of 6", "same_strongest_shell": true, "mean_change_in_the_largest_principal_value_percent": 20}}, "host_crystal": {"space_group": "P6_3mc", "primitive_cell_Å": ["3.0779 0.0000 0.0000", "-1.5390 2.6655 0.0000", "0.0000 0.0000 10.0772"], "supercell_matrix": [[0, 4, 0], [2, -1, -1], [-5, -2, 0]], "nearest_image_Å": 12.3}, "run_times": ["a rough start in PBEsol or PBEsol+U, an HSE06 relaxation, and the couplings in HSE06 and then in the three other methods, and in PBEsol on a mesh, in VASP (160 atoms): 6,347 s on 16 vCPUs (AMD EPYC).", "a rough start in PBEsol or PBEsol+U and an HSE06 relaxation of the other state, in VASP (160 atoms): 1,017 s on 16 vCPUs (Intel Xeon)."]}